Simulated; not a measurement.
{"formula": "Mn2Pd8Al", "space_group": "C2/m", "property": "Bader charges", "method": {"name": "r²SCAN, with Bader's analysis of the density", "program": "our DFT code", "known_error": "In our tests on over 100 crystals, our DFT code's and VASP's mean charges of an element differed by 0.01 e in the median, and by about 0.3 e at most, in perchlorates, where our DFT code's match a calculation with all the electrons."}, "notes": ["A Bader charge is not an oxidation state: in a salt it's usually smaller, and in an alloy it also counts how the atoms share the space.", "Our own script averages the atoms' charges, and gives any maximum of the density on a bond between two like atoms of a non-metal or metalloid to those atoms.", "Electrons between the atoms, as in an electride, count as an atom's unless the density has a maximum there.", "The remaining notes are on the crystal's structure and ground state.", "r²SCAN can give a metal moments that are too large, or that the real one lacks, and can choose the wrong order."], "values": {"mean_charges_e": {"Mn": 0.9, "Pd": -0.44, "Al": 1.75}, "mean_basin_volumes_Å3": {"Mn": 11.0, "Pd": 16.6, "Al": 7.3}}, "structure": {"cell": {"a": 13.855, "b": 3.997, "c": 6.066, "beta": 105}, "sites": [["Mn", "4i", 0.2767, 0, 0.3537], ["Pd", "4i", 0.0948, 0, 0.4537], ["Pd", "4i", 0.1774, 0, 0.9161], ["Pd", "4i", 0.3571, 0, 0.8078], ["Pd", "4i", 0.4584, 0, 0.2656], ["Al", "2a", 0, 0, 0]], "relaxed_in": "r²SCAN", "starting_structure": "a calculated one from the Alexandria database"}, "ground_state": {"method": "r²SCAN", "program": "our DFT code", "energy_above_hull_meV_per_atom": 27, "magnetic_order": "antiferromagnetic"}, "run_times": {"this_property": ["Our DFT code, r²SCAN single point with Bader charges (11 atoms, 600 k-points, spin-polarised): 1.9 min on 16 vCPUs (Intel Xeon)."]}}